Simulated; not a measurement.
{"formula": "C5H7N5O6", "space_group": "P-1", "property": "relaxed structure and formation energy", "method": {"name": "r²SCAN+rVV10", "program": "dft", "known_error": "On molecular and organic crystals with hydrogen in our tests, none with a Hubbard U, it put 14 formation energies 0.1 eV per atom below their measured enthalpies, and made volumes 5% too small, on average. Its competing phases and elements may have used any of our builds. Put on one zero, their energies agreed within 0.13 meV per atom in nine of ten, but about one magnetic run in fifty ended in another state."}, "notes": ["The hull is built from a list of measured and predicted phases of these elements, in the same method. Most of those were relaxed by a learned potential and then loosely by DFT, which in a few left the potential's cell as it was.", "The formation energy leaves out zero-point energy, which matters with so much hydrogen, and in our tests those of compounds rich in N–H bonds lay 0.06 to 0.19 eV per atom below their measured enthalpies.", "The cohesive energy is relative to free atoms, and not to free molecules.", "An organic compound can lie far above the hull and still keep, since its bonds change only over high barriers.", "The groups are judged by their atoms' distances, and leave out bonds to metals.", "A label such as C1 counts that element's sites, in the structure's order.", "The formation energy is relative to graphite, H₂ molecules, O₂ molecules and N₂ molecules.", "Our list of phases has no other structure of this formula, so none was compared.", "In a crystal of molecules, the gap in r²SCAN+rVV10 was typically 35 to 45% narrower than by G₀W₀ in our tests."], "structure": {"cell": {"a": 4.855, "b": 7.303, "c": 11.969, "alpha": 81.89, "beta": 79.07, "gamma": 74.49}, "sites": [["C", "2i", 0.0063, 0.219, 0.1571], ["C", "2i", 0.0819, 0.994, 0.2962], ["C", "2i", 0.0904, 0.0531, 0.7682], ["C", "2i", 0.1181, 0.3312, 0.6457], ["C", "2i", 0.1676, 0.8779, 0.3956], ["H", "2i", 0.0092, 0.3476, 0.1013], ["H", "2i", 0.1047, 0.628, 0.4885], ["H", "2i", 0.2582, 0.8946, 0.9206], ["H", "2i", 0.2603, 0.2364, 0.2828], ["H", "2i", 0.3048, 0.2621, 0.7908], ["H", "2i", 0.4622, 0.5999, 0.6563], ["H", "2i", 0.4845, 0.7838, 0.5755], ["O", "2i", 0.2089, 0.4758, 0.6164], ["O", "2i", 0.209, 0.6044, 0.0541], ["O", "2i", 0.3221, 0.9099, 0.4571], ["O", "2i", 0.4503, 0.8218, 0.0348], ["O", "2i", 0.4378, 0.2985, 0.3602], ["O", "2i", 0.5037, 0.4036, 0.8261], ["N", "2i", 0.0557, 0.7187, 0.4167], ["N", "2i", 0.1355, 0.9113, 0.8552], ["N", "2i", 0.1387, 0.1644, 0.2471], ["N", "2i", 0.187, 0.2138, 0.7421], ["N", "2i", 0.3846, 0.6724, 0.087]], "relaxed_in": "r²SCAN+rVV10", "before_relaxation": {"source": "a measured one from the Crystallography Open Database", "space_group": "P-1", "cell": {"a": 5.042, "b": 7.462, "c": 12.14, "alpha": 80.25, "beta": 80.8, "gamma": 75.66}, "sites": [["C", "2i", 0.0093, 0.2173, 0.1557], ["C", "2i", 0.0807, 0.995, 0.2961], ["C", "2i", 0.0867, 0.0494, 0.7674], ["C", "2i", 0.1161, 0.3267, 0.6453], ["C", "2i", 0.1646, 0.8772, 0.3966], ["H", "2i", 0.0142, 0.327, 0.1068], ["H", "2i", 0.098, 0.641, 0.4773], ["H", "2i", 0.234, 0.898, 0.913], ["H", "2i", 0.248, 0.231, 0.2721], ["H", "2i", 0.277, 0.237, 0.7853], ["H", "2i", 0.485, 0.616, 0.6707], ["H", "2i", 0.499, 0.769, 0.594], ["O", "2i", 0.2013, 0.4698, 0.6166], ["O", "2i", 0.2181, 0.6035, 0.0602], ["O", "2i", 0.3161, 0.9059, 0.458], ["O", "2i", 0.4391, 0.8234, 0.036], ["O", "2i", 0.4474, 0.2959, 0.351], ["O", "2i", 0.4961, 0.3969, 0.8257], ["N", "2i", 0.0543, 0.7217, 0.4174], ["N", "2i", 0.1301, 0.9095, 0.8553], ["N", "2i", 0.1373, 0.1634, 0.2459], ["N", "2i", 0.1849, 0.2073, 0.7412], ["N", "2i", 0.3861, 0.6746, 0.0898]]}}, "values": {"formation_energy_eV_per_atom": -0.512, "energy_above_hull_meV_per_atom": 254, "cohesive_energy_eV_per_atom": 4.68, "band_gap_eV": 3.37, "gap_is_direct": true, "least_direct_gap_eV": 3.37, "density_g_per_cm3": 1.94, "volume_Å3_per_atom": 8.69, "magnetic_order": "none", "covalent_groups_of_non_metals_per_formula_unit": {"C5H5N4O2": 1, "H2O": 1, "NO3": 1}, "dimensions_of_bonding": 0, "is_polar": false, "nearest_neighbours_Å": {"H–O": 0.97, "H–N": 1.03, "C–H": 1.07, "C–O": 1.23, "O–N": 1.24, "C–N": 1.32}, "neighbours": {"C1": "1 H at 1.07 Å and 2 N at 1.32 and 1.35 Å (N–C–N 110°)", "C2": "1 N at 1.37 Å and 2 C at 1.37 and 1.42 Å", "C3": "2 N at 1.35 and 1.37 Å and 1 C at 1.37 Å", "C4": "1 O at 1.23 Å and 2 N at 1.37 and 1.38 Å", "C5": "1 O at 1.23 Å, 1 N at 1.38 Å and 1 C at 1.42 Å", "H1": "1 C at 1.07 Å", "H2": "1 N at 1.03 Å, facing 1 O at 1.83 Å (N–H···O 176°)", "H3, H4 and H5": "1 N at 1.04 to 1.06 Å, facing 1 O at 1.56 to 1.74 Å (N–H···O 158 to 169°)", "H6 and H7": "1 O at 0.97 to 0.98 Å, facing 1 O at 1.77 to 1.87 Å (O–H···O 149 to 173°)", "O1 and O3": "1 C at 1.23 Å", "O2, O4 and O6": "1 N at 1.24 to 1.27 Å", "O5": "2 H at 0.97 and 0.98 Å (106° apart)", "N1, N2, N3 and N4": "1 H at 1.03 to 1.06 Å and 2 C at 1.32 to 1.38 Å (C–N–C 108 to 127°)", "N5": "3 O (1 at 1.24, 1 at 1.25 and 1 at 1.27 Å)"}, "lowest_mixture_of_other_formulas": [{"formula": "C3H3O3N3", "space_group": "C2/c", "share_of_atoms": 0.783, "formation_energy_eV_per_atom": -0.711, "structure_is_from": "the Materials Project"}, {"formula": "NH4HCO3", "space_group": "Pccn", "share_of_atoms": 0.217, "formation_energy_eV_per_atom": -0.965, "structure_is_from": "the Materials Project"}], "energy_above_that_mixture_meV_per_atom": 254}, "measured": ["Measured at 294 K: a = 5.042 Å, b = 7.462 Å, c = 12.140 Å, α = 80.25°, β = 80.80° and γ = 75.66° (Sridhar, Acta Crystallographica C, 2011; COD 2018241). The relaxed volume is 7.7% smaller. In the measured cell, the relaxed fractional coordinates put every atom but H within 0.12 Å of its measured place, and every H within 0.29 Å. A measured place of H is often rough, above all where it was found with X-rays, which hardly see H and put it too near the atom that it is bonded to.", "Measured: volume 9.41 Å³/atom (294 K, diffraction)."], "notes_on_the_results": {"notes": ["DFT reaches this structure both by itself and after a learned potential has taken the relaxation's first steps. No distortion of lower symmetry was looked for, except any that an order of spins or orbitals brings, so the crystal may be unstable against one.", "Its volume ends 8% smaller than in the measured structure from which it began. The calculation leaves out thermal and zero-point expansion.", "The strongest bonds, judged by their lengths, form separate C₅H₅O₂N₄, NO₃ and H₂O groups, and the shortest contact between those is H–O at 1.56 Å. Between atoms other than H it is O–N at 2.60 Å.", "The relaxed crystal is itself among the listed phases, and the Materials Project or the COD lists a sample in its space group.", "No moments survive from a start with parallel spins.", "The band gap is direct, at the zone-boundary point k = (0.5, 0.5, 0.5). Here k is in the reciprocal axes of the conventional cell."]}, "run_times": {"relaxation_and_ground_state": ["The learned potential PET-MAD, first guess at the structure, which DFT may not use (46 atoms): 18 s on 4 vCPUs (Intel Xeon).", "r²SCAN+rVV10 single point, 2 runs (46 atoms, 24 k-points, spin-polarised): 10 to 13 s each on 16 vCPUs (AMD EPYC).", "r²SCAN+rVV10 relaxation, 4 runs (46 atoms): from 14 s (16 k-points, 7 steps) to 23 s (24 k-points, 12 steps) on 16 vCPUs (AMD EPYC), summing to 71 s.", "r²SCAN+rVV10 single point with band energies, 3 runs (46 atoms, 24 k-points): from 11 s (bands at 24 k-points) to 18 s (bands at 131 k-points) on 16 vCPUs (AMD EPYC), summing to 40 s.", "Together these used 37 vCPU-minutes."]}}